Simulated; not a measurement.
{"formula": "Ir2NbGa", "space_group": "P4/mmm", "property": "Mössbauer parameters", "of": {"nucleus": "193Ir"}, "method": {"name": "r²SCAN", "program": "dft", "known_error": "These runs use's own PAW data, which differ from the ground state's."}, "notes": ["Spin–orbit coupling is left out, which can move the gradients at and beside Ir. In our tests it moved some heavy elements' by next to nothing, and Bi's in Bi₂Se₃ by over half."], "values": {"sites": {"Ir": {"isomer_shift_mm_per_s": 0.24, "quadrupole_splitting_mm_per_s": 0.72, "Vzz_1e21_V_per_m2": 4.64, "asymmetry": 0, "Vzz_axis": "along c"}}}, "structure": {"cell": {"a": 2.896, "c": 7.062}, "sites": [["Ir", "2g", 0, 0, 0.2706], ["Nb", "1c", 0.5, 0.5, 0], ["Ga", "1d", 0.5, 0.5, 0.5]], "relaxed_in": "r²SCAN", "starting_structure": "a calculated one from the Alexandria database"}, "ground_state": {"method": "r²SCAN", "program": "dft", "energy_above_hull_meV_per_atom": 23, "magnetic_order": "none"}, "notes_on_the_results": {"notes": ["The parameters are for atoms at rest. Velocities are for the γ ray of 73 keV. The splitting has the sign of eQVzz, for the ground level's tabulated quadrupole moment Q of +751 mb (Stone, IAEA, INDC(NDS)-0833, 2021).", "By Löwdin's projections in the DFT code, Ir's d orbitals hold 8.02 electrons, and dxy + dx²−y² − (dxz + dyz)/2 − dz² is −0.05, with z along the axis of Vzz. These counts move charge from anions to cations, so they compare only between sites with like neighbours, and to about 0.03 electron. A positive imbalance makes Vzz more positive, but uneven p orbitals, which aren't counted, often outweigh it.", "The isomer shift is against Ir metal, from the density at the nucleus by a straight line that is fitted to the measured shifts of 7 sites. So few sites make the known error itself unsure, and five of them are complex ions, which we calculated in salts of our own choice."]}, "run_times": {"this_property": ["r²SCAN single point with electric field gradients (4 atoms, 16,038 k-points): 73 s on 4 vCPUs (Intel Xeon).", "r²SCAN single point with electric field gradients on a coarser k-mesh as a check (4 atoms, 6,272 k-points): 36 s on 4 vCPUs (Intel Xeon).", "r²SCAN single point (4 atoms, 3,468 k-points): 32 s on 4 vCPUs (Intel Xeon).", "Together these used 9.4 vCPU-minutes."]}}